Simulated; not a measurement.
{"formula": "Na3Sb", "space_group": "P6_3/mmc", "property": "relaxed structure and ground state", "method": {"name": "r²SCAN", "program": "VASP 6.6.1", "in_general": "The crystal is relaxed with density functional theory in VASP, a plane-wave PAW code, using r²SCAN, a meta-GGA functional, with spin. DFT starts from a learned potential's guess (PET-MAD or PET-OMat) where that lies near the starting structure, and from the starting structure too where the guess goes far. A few collinear magnetic orders are tried wherever a moment survives, and the relaxation keeps the starting symmetry unless such an order lowers it. All this is at 0 K, for perfectly ordered crystals, without zero-point energy, spin–orbit coupling, a Hubbard U or long-range dispersion forces. VASP gives the energies, forces and stresses, and our own optimiser moves the atoms and the cell, with the stress corrected for the finite cutoff."}, "structure": {"cell": {"a": 5.321, "c": 9.465}, "sites": [["Na", "2b", 0, 0, 0.25], ["Na", "4f", "1/3", "2/3", 0.5832], ["Sb", "2c", "1/3", "2/3", 0.25]], "relaxed_in": "r²SCAN", "starting_structure": "a measured one from the Crystallography Open Database", "before_relaxation": {"space_group": "P6_3/mmc", "cell": {"a": 5.355, "c": 9.496}, "sites": [["Na", "2b", 0, 0, 0.25], ["Na", "4f", "1/3", "2/3", 0.583], ["Sb", "2c", "1/3", "2/3", 0.25]]}}, "values": {"volume_Å3_per_atom": 29.01, "density_g_per_cm3": 2.73, "formation_energy_eV_per_atom": -0.582, "cohesive_energy_eV_per_atom": 2.02, "band_gap_eV": 1.0, "least_direct_gap_eV": 1.0, "magnetic_order": "none"}, "measured": ["Measured at an unlisted temperature: a = 5.355 Å and c = 9.496 Å (Zeitschrift für Physikalische Chemie, Abteilung B: Chemie der Elementarprozesse, Aufbau der Materie 37, 323, 1937; COD 1010292). Cells that old were often given in kX units, and so may be 0.2% too short. The relaxed volume is 1.6% smaller. In the measured cell, the relaxed fractional coordinates put every atom within 0.01 Å of its measured place."], "notes_on_the_results": {"notes": ["Relaxed Na₃Sb: space group P6_3/mmc, 8 atoms in the primitive cell, 29.01 Å³ per atom, 2.73 g/cm³", "Neighbours: Na1 has 3 Sb at 3.07 Å and 6 Na at 3.45 Å. Na2 has 4 Sb (1 at 3.15 and 3 at 3.45 Å) and 7 Na (1 at 3.16 and 6 at 3.45 Å). Sb has 11 Na (3 at 3.07, 2 at 3.15 and 6 at 3.45 Å).", "Formation energy: −0.582 eV per atom, from bcc Na (space group Im-3m) and rhombohedral Sb (space group R-3m).", "Magnetism: no moments survive from a start with parallel spins.", "Band gap (r²SCAN): 1.00 eV, direct, at Γ."]}, "run_times": {"this_calculation": ["VASP, r²SCAN single point, 2 runs (8 atoms): 1.9 min (144 k-points) and 1.9 min (32 k-points, spin-polarised, light settings) on 4 vCPUs (Intel Xeon).", "The learned potential PET-OMat, finite-difference Hessian to precondition DFT's relaxation, 2 runs (8 atoms): 7 to 10 s each on 4 vCPUs.", "VASP, r²SCAN relaxation, 2 runs (8 atoms, 3 steps): 2.1 min (75 k-points) and 2.1 min (32 k-points) on 16 vCPUs.", "VASP, r²SCAN single point with band energies (8 atoms, 75 k-points, bands at 51 k-points): 3.6 min on 4 vCPUs (Intel Xeon).", "Together these used 99 vCPU-minutes."]}}